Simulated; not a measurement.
{"formula": "NbFe5Al4", "space_group": "P4/mmm", "property": "orbital make-up of the electronic states", "method": {"name": "r²SCAN, with Löwdin's projections of the states", "program": "our DFT code", "known_error": "In our tests on 61 crystals, our DFT code and VASP agreed within 0.05 eV on a centre and 1 point on a share nine times in ten, but another choice of orbitals often changes a share by 10 to 60% of itself, and typically moves a centre by 0.1 eV, or by 0.3 for an early metal's d and 0.7 for a metal's p."}, "notes": ["Our DFT code projects the states on free atoms' orbitals, made orthogonal by Löwdin's method, and our own script averages over energy, so counts and shares are approximate.", "A shell's centre is the mean energy of the middle 80% of its filled states, over all its element's atoms, and its marks are the means around their 10% and 90% points. Its count includes its share of the bonds, so a formally empty shell has one too.", "Energies are from the Fermi level, and states are counted down to −12 eV, or −17 for Nb 4d and Al 3p. A shell may have gaps between its marks, so its centre is a mean and needn't be a level. Weight in a distant band can pull a mark far out, and the centre too.", "Densities of states are of both spins, and are converged to about 5%, except beside narrow peaks and in dips. Those at the Fermi level are averaged over about 0.1 eV, so beside a steep edge they take in its tail.", "The rest of the states lies in shells that aren't named, such as most elements' outer s, or in no orbital, as between the atoms. Most metals' empty p shells aren't projected on, so their neighbours' counts and shares take in part of that weight.", "The remaining notes are on the crystal's structure and ground state.", "r²SCAN puts the magnetic metals Cr, Fe and Co too low in energy beside many of their compounds, so one that has been made can seem unstable, most of all where that element is among its competing phases.", "r²SCAN can give a metal moments that are too large, or that the real one lacks, and can choose the wrong order."], "caution": "The crystal's structure or ground state is in some doubt; see the notes after the results.", "values": {"filled_shells": {"Nb 4d": {"electrons_per_atom": 4.3, "centre_eV": -2.77, "lower_mark_eV": -4.6, "upper_mark_eV": -1.0}, "Fe 3d": {"electrons_per_atom": 6.9, "centre_eV": -2.29, "lower_mark_eV": -4.2, "upper_mark_eV": -0.7}, "Al 3p": {"electrons_per_atom": 2.4, "centre_eV": -4.03, "lower_mark_eV": -7.8, "upper_mark_eV": -1.2}}, "states_at_the_fermi_level_per_eV_per_atom": 0.37, "mean_states_per_eV_per_atom_in_ranges_from_the_fermi_level": {"−1.5 to 0 eV": 0.85, "−0.3 to 0 eV": 0.4, "0 to 0.3 eV": 0.54, "0 to 1.5 eV": 0.66}, "shares_at_the_fermi_level_percent": {"Fe 3d": 64, "Al 3p": 13, "Nb 4d": 10, "the rest": 13}, "states_at_the_fermi_level_per_eV_per_atom_of_its_element": {"Nb 4d": 0.35, "Fe 3d": 0.47, "Al 3p": 0.12}}, "structure": {"cell": {"a": 3.04, "c": 13.925}, "sites": [["Nb", "1a", 0, 0, 0], ["Fe", "1d", 0.5, 0.5, 0.5], ["Fe", "2h", 0.5, 0.5, 0.1079], ["Fe", "2h", 0.5, 0.5, 0.3111], ["Al", "2g", 0, 0, 0.2074], ["Al", "2g", 0, 0, 0.4035]], "relaxed_in": "r²SCAN", "starting_structure": "a calculated one from the Alexandria database"}, "ground_state": {"method": "r²SCAN", "program": "our DFT code", "energy_above_hull_meV_per_atom": 131, "magnetic_order": "antiferromagnetic"}, "notes_on_the_results": {"notes": ["Within 1.5 eV of the Fermi level the density of states, per eV and atom and averaged over about 0.1 eV, is highest (1.21) at the lower end of that range. Within 1.5 eV of the Fermi level it is lowest (0.25) at +1.45 eV.", "The remaining notes are on the crystal's structure and ground state.", "In its magnetic order, a distortion strains the crystal by up to 1.9%, which is averaged out in the structure that is given."]}, "run_times": {"this_property": ["Our DFT code, r²SCAN single point with density of states (20 atoms, 198 k-points, 1,155-point k-mesh for the density of states, spin-polarised): 99 s on 16 vCPUs (AMD EPYC)."]}}